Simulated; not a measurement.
{"material": "amorphous SiO₂/largely crystalline HfO₂ with an oxide layer of 50% Dy and 50% Ra, at 3.6×10¹⁴ cations/cm²", "family": "thinner and thicker dipole layers between amorphous silica and largely crystalline hafnia", "design": {"dopant": "Ra", "codopant": "Dy", "share": 50, "cations": 4}, "added_cations_1e14_per_cm2": {"Dy": 1.81, "Ra": 1.81}, "method": "Learned potentials made this structure. NEP89 quenched the two films, and PET-MAD relaxed them, and then, with every mass set to 25 u, melted the middle of the stack at 5000 K, held it at 3200 K for 4.5 ps, cooled it to 1400 K in 9 ps and then to 100 K, and relaxed it. r²SCAN in our DFT code at 500 eV (PAW, Γ point, dipole correction) then relaxed it for up to 12 steps, towards 0.12 eV/Å. Atoms tagged 0 stayed where the potentials put them, and those tagged 2 moved as one body. The undoped stacks' and crystalline oxides' values were calculated beforehand in our DFT code, with the same PAW files. A threshold shift is the vacuum step of a blank, which is the same stack with a layer of HfO₂, less this stack's. The learned potential is poor for open 4f shells, so it melted Y in place of Dy, and only the DFT relaxation tells the two apart. There Dy is trivalent, with its 4f electrons held in the core, so their levels are left out of the gap. The blank's layer has as many cations as this one. What HSE06 adds to the blank is taken from a blank with eight. No cell was tested for whether bonds still join the silica to the hafnia.", "check_against_measurements": "At this dose the method failed its check. With La, Al and Y, mean shifts from the blank were 0.165 V off, where predicting no shift gives 0.166, though the three came out in the measured order. From the stack with no layer, which wasn't the check's zero, they were 0.05 V off. The measured values were interpolated or scaled from other doses, and the other elements and quantities are unchecked at this one. Measured with Dy alone, in other stacks: about −0.25 V from a 1 nm cap, of which an unknown share reached the interface (Van Elshocht et al., Journal of Vacuum Science and Technology B 27, 209, 2009). No measured shift was compared for Ra.", "limits": "There is no silicon channel, gate metal or fixed charge, and the layer was put at the interface by hand. The potentials have no explicit long-range electrostatics. PET-MAD's energies favour large dipoles more than r²SCAN's do, so it probably exaggerates differences between layers. The slab's free faces can set its gap. The melt's height is fixed by an assumed volume for each oxide, which the added thickness mostly repeats.", "note": "This is one small glass. Its step scatters from glass to glass by 0.6 to 1.2 V, depending on the layer, so only the mean of many is a prediction. A state's shares are as our DFT code divides it among the atoms, and another division would give other shares.", "caution": "Some of these results are doubtful; see the notes after them.", "zero_of_the_shifts": "The blank only adds HfO₂ to HfO₂, which should shift nothing, yet its vacuum step lies 0.21 ± 0.05 V from that of the stack with no layer, for an unknown cause. So the zero of these shifts is unsure by about that much, and those from the blank were mostly more negative than the measured ones.", "threshold_shift_of_all_cells_V": {"mean": -0.518, "standard_error": 0.079, "cells": 128, "mean_from_the_stack_with_no_layer": -0.305}, "r2SCAN": {"vacuum_step_hafnia_less_silica_eV": -2.058, "slab_gap_eV": 3.322, "highest_filled_state_shares": {"Si": 0.03, "O": 0.95, "Hf": 0.0, "Dy": 0.01, "Ra": 0.01}, "lowest_empty_state_shares": {"Si": 0.0, "O": 0.4, "Hf": 0.58, "Dy": 0.0, "Ra": 0.01}, "threshold_shift_V": 0.702, "largest_force_left_eV_per_angstrom": 0.104, "dopants": {"Dy": {"effective_coordination_number": 4.23, "oxygen_bond_angstrom": 2.233, "share_of_its_oxygens_on_Si": 0.6, "share_of_its_oxygens_on_Hf": 0.5}, "Ra": {"effective_coordination_number": 7.06, "oxygen_bond_angstrom": 2.885, "share_of_its_oxygens_on_Si": 0.41, "share_of_its_oxygens_on_Hf": 0.65}}, "Si_O_Si_bridges": 45, "oxygens_on_one_Si": 7, "O_O_bonds": 0}, "structure_from_the_learned_potentials": {"cell_angstrom": [10.5, 10.5, 28.0], "elements": "Si Si O O O O Si Si O Si Si Si O O Si O O O O O Si Si Si O Si Si O O Si Si O Si O O O O O Si Si O O O O O O O O O O O Si O Si O O O Si O O O Si O O O O O O O O Si Si O O O O O O O O Hf Hf O Hf Hf O O Hf O O Hf Hf O O O Hf O O O O O O O Hf O O Hf Hf Hf Hf O O Hf Hf O O O Hf Hf O O O O O O Hf O O Hf Hf O O O O Hf O O Hf O O O Hf O Hf O Dy Dy O Ra O O O O Ra", "tags": "010100010111011111010101011000001110111100011011101101011010000110011010122222112222222112211212121211111112222112212221112122121212211111221111111111111", "positions_angstrom": [[0.085, 1.847, 6.221], [1.082, 8.172, 9.258], [5.733, 1.923, 8.883], [1.528, 2.458, 11.197], [9.48, 2.924, 5.589], [9.494, 8.159, 6.16], [8.336, 3.964, 6.216], [1.377, 9.034, 12.199], [6.788, 7.422, 5.931], [3.18, 2.351, 11.185], [6.812, 1.452, 9.976], [4.978, 10.33, 11.419], [6.843, 3.628, 5.642], [3.424, 6.38, 11.543], [4.654, 7.346, 11.124], [3.775, 2.906, 12.526], [5.907, 6.506, 11.663], [10.349, 9.494, 12.459], [8.656, 5.58, 6.112], [6.559, 7.122, 13.899], [0.212, 9.227, 6.512], [0.419, 3.659, 11.24], [4.4, 2.756, 8.488], [9.948, 3.51, 12.552], [8.275, 7.118, 6.592], [8.842, 7.527, 9.641], [1.581, 8.986, 10.577], [4.267, 8.167, 5.149], [3.259, 9.254, 5.899], [3.869, 7.798, 8.268], [1.657, 8.867, 5.788], [5.261, 3.991, 5.903], [7.76, 3.582, 14.04], [8.088, 6.803, 10.809], [1.436, 7.498, 12.743], [4.216, 2.88, 5.278], [4.542, 8.82, 11.796], [7.161, 1.124, 12.661], [7.396, 6.939, 12.376], [3.638, 3.192, 9.833], [1.594, 2.156, 5.671], [10.28, 0.24, 6.024], [2.362, 7.375, 8.696], [4.793, 7.738, 9.572], [2.365, 10.048, 12.979], [8.092, 7.309, 8.213], [8.293, 1.618, 9.343], [3.775, 0.808, 10.964], [6.725, 2.228, 11.49], [3.715, 9.208, 7.47], [9.06, 4.477, 13.57], [8.954, 9.102, 10.144], [5.203, 6.975, 5.828], [8.377, 5.733, 12.884], [8.313, 3.641, 7.797], [8.415, 0.508, 11.864], [8.935, 9.504, 11.706], [0.012, 2.103, 7.822], [10.412, 7.083, 9.516], [4.516, 6.73, 7.268], [3.172, 1.799, 5.948], [5.078, 5.465, 5.203], [3.427, 1.845, 7.559], [1.151, 5.106, 11.439], [10.011, 3.587, 9.894], [3.462, 0.288, 5.392], [4.916, 3.97, 7.515], [5.767, 0.232, 12.84], [6.21, 10.448, 10.337], [9.313, 2.744, 8.69], [2.062, 6.049, 12.4], [0.502, 9.185, 8.13], [5.749, 2.312, 18.376], [4.274, 4.276, 21.038], [1.798, 2.521, 22.796], [4.607, 6.026, 22.85], [9.856, 2.519, 22.85], [1.798, 6.023, 22.796], [10.005, 4.872, 14.791], [9.845, 0.083, 16.163], [3.164, 9.523, 21.323], [7.047, 9.524, 22.794], [5.752, 7.772, 22.424], [0.5, 4.268, 22.425], [4.274, 0.774, 21.039], [1.746, 7.774, 20.837], [0.499, 7.77, 22.424], [7.643, 0.941, 14.227], [2.958, 7.63, 17.101], [0.502, 0.769, 22.426], [8.415, 9.522, 21.323], [0.552, 2.416, 18.863], [0.206, 4.721, 17.676], [9.526, 0.77, 21.038], [7.378, 2.446, 15.593], [6.997, 7.769, 20.837], [4.451, 9.727, 15.402], [1.798, 9.521, 22.796], [8.555, 9.154, 15.85], [7.048, 6.025, 22.797], [5.468, 2.314, 15.542], [10.096, 2.22, 15.982], [6.675, 4.264, 18.663], [7.827, 3.947, 17.003], [8.097, 1.128, 17.072], [4.172, 6.098, 17.665], [1.77, 4.125, 18.779], [3.163, 6.025, 21.323], [5.749, 0.772, 22.425], [4.606, 9.522, 22.85], [7.044, 2.521, 22.795], [4.096, 9.259, 17.37], [2.827, 0.319, 14.755], [9.857, 6.02, 22.848], [1.747, 4.272, 20.84], [2.8, 4.353, 16.975], [8.413, 2.519, 21.324], [8.414, 6.02, 21.322], [4.604, 2.526, 22.851], [8.133, 9.395, 19.18], [3.076, 2.55, 19.042], [5.687, 9.772, 18.511], [9.524, 4.268, 21.039], [8.192, 2.633, 19.238], [3.164, 2.524, 21.323], [6.996, 0.772, 20.838], [0.244, 10.293, 17.928], [5.749, 4.274, 22.426], [9.547, 3.077, 17.694], [6.994, 4.274, 20.84], [8.138, 6.155, 19.037], [1.747, 0.774, 20.838], [9.525, 7.771, 21.036], [6.867, 7.727, 18.784], [5.582, 6.037, 19.129], [2.832, 5.851, 19.18], [7.028, 0.727, 18.757], [5.258, 4.473, 17.139], [4.275, 7.774, 21.036], [9.856, 9.52, 22.849], [1.825, 0.738, 18.727], [2.898, 9.57, 19.16], [4.116, 2.655, 16.976], [7.875, 8.589, 12.569], [6.697, 9.04, 14.654], [1.365, 3.999, 15.173], [2.794, 2.282, 15.262], [0.45, 7.576, 18.245], [3.225, 0.693, 17.186], [2.431, 5.296, 13.786], [1.119, 10.18, 15.387], [5.579, 7.645, 17.154], [5.129, 4.65, 13.572]]}, "structure_after_r2SCAN": {"cell_angstrom": [10.5, 10.5, 28.0], "elements": "Si Si O O O O Si Si O Si Si Si O O Si O O O O O Si Si Si O Si Si O O Si Si O Si O O O O O Si Si O O O O O O O O O O O Si O Si O O O Si O O O Si O O O O O O O O Si Si O O O O O O O O Hf Hf O Hf Hf O O Hf O O Hf Hf O O O Hf O O O O O O O Hf O O Hf Hf Hf Hf O O Hf Hf O O O Hf Hf O O O O O O Hf O O Hf Hf O O O O Hf O O Hf O O O Hf O Hf O Dy Dy O Ra O O O O Ra", "tags": "010100010111011111010101011000001110111100011011101101011010000110011010122222112222222112211212121211111112222112212221112122121212211111221111111111111", "positions_angstrom": [[0.085, 1.847, 6.221], [1.071, 8.154, 9.235], [5.733, 1.923, 8.883], [1.482, 2.374, 11.128], [9.48, 2.924, 5.589], [9.494, 8.159, 6.16], [8.336, 3.964, 6.216], [1.328, 8.953, 12.177], [6.788, 7.422, 5.931], [3.132, 2.228, 11.153], [6.816, 1.433, 9.956], [4.968, 10.282, 11.37], [6.843, 3.628, 5.642], [3.433, 6.331, 11.537], [4.653, 7.307, 11.11], [3.674, 2.666, 12.556], [5.923, 6.448, 11.55], [10.296, 9.371, 12.472], [8.656, 5.58, 6.112], [6.505, 7.033, 13.831], [0.212, 9.227, 6.512], [0.415, 3.603, 11.236], [4.4, 2.756, 8.488], [10.013, 3.472, 12.616], [8.275, 7.118, 6.592], [8.855, 7.497, 9.628], [1.538, 8.952, 10.566], [4.267, 8.167, 5.149], [3.259, 9.254, 5.899], [3.869, 7.798, 8.268], [1.657, 8.867, 5.788], [5.261, 3.991, 5.903], [7.716, 3.432, 14.009], [8.155, 6.745, 10.81], [1.419, 7.42, 12.713], [4.216, 2.88, 5.278], [4.581, 8.769, 11.816], [7.159, 1.068, 12.639], [7.367, 6.863, 12.33], [3.643, 3.145, 9.86], [1.594, 2.156, 5.671], [10.28, 0.24, 6.024], [2.362, 7.375, 8.696], [4.78, 7.758, 9.573], [2.33, 9.979, 12.908], [8.092, 7.309, 8.213], [8.297, 1.599, 9.325], [3.742, 0.698, 10.864], [6.739, 2.192, 11.482], [3.715, 9.208, 7.47], [8.987, 4.388, 13.573], [8.94, 9.069, 10.128], [5.203, 6.975, 5.828], [8.261, 5.58, 12.828], [8.313, 3.641, 7.797], [8.428, 0.461, 11.864], [8.899, 9.439, 11.694], [0.012, 2.103, 7.822], [10.416, 7.05, 9.476], [4.516, 6.73, 7.268], [3.172, 1.799, 5.948], [5.078, 5.465, 5.203], [3.427, 1.845, 7.559], [1.168, 5.042, 11.384], [9.961, 3.574, 9.926], [3.462, 0.288, 5.392], [4.916, 3.97, 7.515], [5.738, 0.211, 12.795], [6.224, 10.421, 10.314], [9.313, 2.744, 8.69], [2.058, 5.98, 12.367], [0.502, 9.185, 8.13], [5.551, 2.132, 18.317], [4.009, 4.086, 20.99], [1.533, 2.331, 22.748], [4.342, 5.836, 22.802], [9.592, 2.329, 22.803], [1.533, 5.833, 22.749], [9.866, 4.833, 14.821], [9.692, -0.023, 16.026], [2.899, 9.333, 21.275], [6.782, 9.334, 22.747], [5.487, 7.582, 22.377], [0.235, 4.078, 22.378], [4.009, 0.584, 20.991], [1.481, 7.584, 20.79], [0.234, 7.579, 22.376], [7.603, 0.829, 14.214], [2.731, 7.464, 17.035], [0.238, 0.579, 22.378], [8.15, 9.332, 21.275], [0.352, 2.226, 18.82], [-0.055, 4.589, 17.761], [9.262, 0.58, 20.99], [7.234, 2.322, 15.565], [6.732, 7.579, 20.79], [4.305, 9.575, 15.343], [1.533, 9.331, 22.748], [8.391, 9.053, 15.77], [6.783, 5.834, 22.75], [5.323, 2.164, 15.49], [9.905, 2.127, 15.928], [6.447, 4.098, 18.611], [7.63, 3.806, 16.982], [7.946, 1.001, 17.033], [3.916, 5.934, 17.63], [1.553, 3.954, 18.729], [2.898, 5.835, 21.275], [5.484, 0.582, 22.378], [4.341, 9.332, 22.802], [6.779, 2.331, 22.747], [3.89, 9.077, 17.277], [2.726, 0.238, 14.686], [9.592, 5.83, 22.8], [1.482, 4.082, 20.792], [2.562, 4.204, 16.926], [8.148, 2.329, 21.276], [8.149, 5.83, 21.275], [4.339, 2.336, 22.803], [7.912, 9.207, 19.147], [2.862, 2.367, 18.995], [5.497, 9.623, 18.4], [9.259, 4.078, 20.991], [7.966, 2.454, 19.204], [2.899, 2.334, 21.275], [6.731, 0.581, 20.791], [0.08, 10.159, 17.789], [5.484, 4.083, 22.379], [9.354, 2.916, 17.672], [6.729, 4.084, 20.792], [7.881, 5.955, 19.009], [1.482, 0.584, 20.79], [9.26, 7.581, 20.988], [6.636, 7.54, 18.729], [5.333, 5.869, 19.098], [2.585, 5.682, 19.15], [6.841, 0.557, 18.691], [5.031, 4.315, 17.102], [4.01, 7.584, 20.988], [9.592, 9.33, 22.802], [1.636, 0.562, 18.647], [2.678, 9.395, 19.107], [3.93, 2.509, 16.891], [7.806, 8.532, 12.521], [6.559, 8.971, 14.543], [1.251, 3.908, 15.038], [2.648, 2.184, 15.225], [0.195, 7.45, 18.248], [3.032, 0.526, 17.102], [2.392, 5.2, 13.742], [0.98, 10.145, 15.24], [5.337, 7.454, 17.13], [5.135, 4.533, 13.388]]}, "notes_on_the_results": {"known_limit": "Where our DFT code holds a lanthanide's 4f shell in the core, it uses pslibrary's PAW files with an added f projector. That projector was set by agreement with VASP, so a repeat in VASP isn't wholly independent. "}, "run_times": ["melt and quench of 2 cells with the learned potential PET-MAD, 64 runs (153 atoms): 2,595 to 5,361 s each on 4 vCPUs (AMD EPYC, Intel Xeon).", "r²SCAN relaxation in our DFT code, 128 runs (153 atoms): 208 to 2,687 s each on 16 vCPUs (AMD EPYC, Intel Xeon).", "HSE06 single point in our DFT code, 4 runs (153 atoms): 413 to 945 s each on 16 vCPUs (AMD EPYC, Intel Xeon)."]}